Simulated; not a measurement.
{"formula": "LaGaOS2", "space_group": "Pbcm", "property": "point defect", "of": {"defect": "F on S's site", "site": ["S", "4d", 0.3427, 0.5096, 0.25]}, "method": {"name": "r²SCAN supercell at one k-point, searched from several starting structures in PBEsol, corrected for its size, and set against HSE06's band edges", "program": "VASP 6.6.1, with our DFT code for the band edges and the permittivity, and pydefect 0.10.1 for the correction"}, "notes": ["The remaining notes are on the crystal's structure and ground state.", "A real form can lie above another if it is made at high pressure or temperature. DFT can also misrank two forms, as r²SCAN puts rutile above anatase, and hcp Co above bcc.", "The gap in r²SCAN is typically 20 to 30% too narrow, by our tests."], "caution": "Some of these results are doubtful; see the notes after them.", "values": {"host_band_gap_eV": 3.04, "stable_charges": [1, -1], "transition_levels": [{"charges": "+1/-1", "above_valence_band_eV": 2.17, "below_conduction_band_eV": 0.87}], "formation_energy_with_fermi_level_at_valence_band_top_eV": {"+1": -0.66, "0": 1.82, "-1": 3.68}, "formation_energy_with_fermi_level_in_mid_gap_eV": 0.86, "growth_for_these_energies": {"favours_the_defect": "most", "chemical_potentials_from_elements_at_0_K_eV": {"F": -4.37, "S": -1.12}, "in_equilibrium_with": ["solid GaS from the Materials Project", "solid LaOF from the Materials Project"]}, "capture_of_a_carrier": {"charge_before": -1, "captures": "hole", "zero_phonon_line_eV": 1.87, "relaxation_energy_eV": 0.96, "mean_phonon_energy_meV": 35, "huang_rhys_factor": 27.6, "classical_barrier_to_nonradiative_capture_eV": 0.22, "emission_peak_if_radiative_eV": 0.91, "emission_width_at_300_K_eV": 0.56}}, "structure": {"cell": {"a": 5.791, "b": 11.51, "c": 5.574}, "sites": [["La", "4d", 0.1501, 0.1075, 0.25], ["Ga", "4d", 0.4815, 0.8351, 0.25], ["O", "4c", 0.3758, 0.25, 0], ["S", "4d", 0.0999, 0.8452, 0.25], ["S", "4d", 0.3427, 0.5096, 0.25]], "relaxed_in": "r²SCAN", "starting_structure": "a calculated one from the Materials Project"}, "ground_state": {"method": "r²SCAN", "program": "our DFT code", "energy_above_hull_meV_per_atom": 13, "magnetic_order": "none"}, "notes_on_the_results": {"notes": ["Charges from +1 to −1 were calculated, in a supercell of 80 atoms whose images lie 11.6 Å apart. There, at one mean-value k-point, away from Γ, VASP relaxed 13 defect structures with PBEsol, and then, with r²SCAN, the best at each charge that the defect held. A relaxation stops, often at its first step in the second functional, once it is predicted to gain under 4 meV more in the first or 8 meV in the second, and that gain is counted. One that runs out of steps may have up to 50 meV left. The size correction (after Kumagai and Oba) uses a static permittivity of 16 to 33 by axis. Of two sites it is on the one that is lowest at a charge of +1, by 0.36 eV in PBEsol. Its other charges were started only there, and on another site its levels may differ.", "Aligned by the mean electrostatic potential, HSE06's valence-band top lies 0.38 eV below r²SCAN's, and its conduction-band bottom 0.31 eV above r²SCAN's, whose gap is 2.36 eV with the supercell's settings. Unless it is said below, a deep level stays put while those edges move, so its depth changes by that edge's shift.", "The level (+1/−1) takes more than one electron at once (negative U), and there the charge 0 lies 0.30 eV higher.", "At a charge of +1, it has 1 Ga at 1.89 Å, where S had 1 Ga at 2.25 Å and 2 La at 3.07 to 3.15 Å (of which 2 La are now 3.40 to 3.49 Å away), and lies 0.6 Å off the site. At a charge of −1, it has 2 La at 2.25 to 3.20 Å, where S had 1 Ga at 2.25 Å and 2 La at 3.07 to 3.15 Å (of which 1 Ga is now 3.08 Å away), and lies 1.2 Å off the site.", "At a charge of −1 the defect can capture a hole from the valence-band top, which frees 1.87 eV. The atoms then move, by 5.5 amu^½ Å in mass-weighted distance, and give 0.96 eV to phonons, so the emission peaks at 0.91 eV. Of that relaxation, 0.19 eV is the correction for the cell's size, mostly for the ions' polarisation beyond it. The motion and its forces are only those within the cell. By the forces that set off that motion, the phonons' mean energy is 35 meV, and so the Huang–Rhys factor is 28. That makes the band 0.43 eV wide at half its height in the cold, and 0.56 eV at 300 K. The two states' parabolas cross 0.22 eV up, which is the classical barrier to capture without light. Any error in HSE06's gap passes into these energies. This capture is at the level (0/−1), 1.87 eV above the valence-band top and 1.17 eV below the conduction-band bottom. That isn't among the levels above, since the state at a charge of 0 misses being stable by 0.30 eV where it comes nearest. In that state, with one unpaired electron and 48% of the atoms' spin on one Ga, it has 1 La at 2.24 Å, where S had 1 Ga at 2.25 Å and 2 La at 3.07 to 3.15 Å (of which 1 La is now 3.62 Å away and 1 Ga is now 2.90 Å away), and lies 0.8 Å off the site. Stiff modes rule the phonons' mean energy, so the Huang–Rhys factor is a lower bound. The hole is taken from its band's edge, though by this method it first traps itself in this crystal, by 0.31 eV, which would lower the zero-phonon line by as much. In our tests in GaN, this method's emission peaks were 0.15 to 0.9 eV too low.", "Much of the conduction-band bottom lies on La, whose 4f levels r²SCAN misplaces, so the defect's levels are less sure than usual. Not every starting structure settled in the search for a distortion that traps an electron at a charge of +1, so a lower state at a charge of 0 may have been missed.", "These further numbers aren't settled. At a charge of 0 the search for a trapped electron found one that is bound by 0.64 eV, but its atoms hadn't come to rest. The distortion that traps the electron costs 1.35 eV, so that its light would peak at 1.05 eV.", "F₂ and O₂ are taken as no richer than at 1000 K and 1 bar, and all else is at 0 K. With the Fermi level less than 0.66 eV above the valence-band top its energy is below zero, so it would form until it had pushed the Fermi level back.", "Only the nearest neighbours are listed, so longer bonds may be left out. HSE06 often makes so wide a gap too narrow, by a few tenths of an eV or, in the widest, by over 2 eV, so levels may lie further from one edge or both than is given, and one just inside the true gap may be missed. The edges' error also passes into the formation energies of charged states, and of those with a shallow or localised carrier.", "The remaining notes are on the crystal's structure and ground state.", "The crystal lies 13 meV per atom above another structure of this formula, one built by analogy with a form of LaGaOSe₂, in space group Pca2_1."], "on_the_method": {"known_error": "Twenty donors' levels were 0.15 eV from measured ones on average, but the seven deeper than 0.1 eV were 0.4 off and the worst 1.4; formation energies were 0.5 eV off for Schottky and Frenkel pairs, nearly all in halides, and a like calculation of neutral oxygen vacancies was 0.8 eV off."}}, "run_times": {"this_property": ["Our DFT code, r²SCAN single point (20 atoms, 24 k-points): 19 s on 4 vCPUs (Intel Xeon).", "Our DFT code, HSE06 single point with band energies (20 atoms, 24 k-points, bands at 3 k-points): 2.1 min on 16 vCPUs (AMD EPYC).", "Our DFT code, r²SCAN single point with band energies (20 atoms, 64 k-points, bands at 4 k-points): 35 s on 4 vCPUs (Intel Xeon).", "Our DFT code, r²SCAN DFPT Γ-point phonons, permittivity and Born charges with their ground state (20 atoms, 48 k-points, further k-points of its own for the field's response): 75 s on 16 vCPUs (AMD EPYC).", "pydefect, finite-size charge corrections, 26 runs: 1 to 4 s each on 4 vCPUs, summing to 63 s.", "Its runs, timed or not, include those on the perfect crystal, and any on an element, but not those behind its hull of competing phases."]}}